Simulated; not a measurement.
{"formula": "Ti2Ir2BiAs", "space_group": "Pm", "property": "point defect", "of": {"defect": "Ti vacancy", "site": ["Ti", "1b", 0.6128, 0.5, 0.8787]}, "method": {"name": "DD-RSH-CAM supercell at one k-point, with the atoms held where r²SCAN left them after a search in PBEsol, and corrected for its size", "program": "VASP 6.6.1, with our DFT code for the band gap and the permittivities, and pydefect 0.10.1 for the correction"}, "notes": ["The remaining notes are on the crystal's structure and ground state.", "With spin–orbit coupling a gap in r²SCAN is usually too narrow, so it needn't be nearer the real one than the gap without."], "caution": "Some of these results are doubtful; see the notes after them.", "structure": {"cell": {"a": 10.539, "b": 4.289, "c": 10.606, "beta": 109.55}, "sites": [["Ti", "1a", 0, 0, 0], ["Ti", "1a", 0.2403, 0, 0.7553], ["Ti", "1a", 0.489, 0, 0.5099], ["Ti", "1a", 0.748, 0, 0.2739], ["Ti", "1b", 0.1194, 0.5, 0.3985], ["Ti", "1b", 0.3729, 0.5, 0.1353], ["Ti", "1b", 0.6128, 0.5, 0.8787], ["Ti", "1b", 0.8736, 0.5, 0.635], ["Ir", "1a", 0.0018, 0, 0.7563], ["Ir", "1a", 0.238, 0, 0.5174], ["Ir", "1a", 0.5071, 0, 0.2729], ["Ir", "1a", 0.7437, 0, 0.0078], ["Ir", "1b", 0.1239, 0.5, 0.1172], ["Ir", "1b", 0.3595, 0.5, 0.8732], ["Ir", "1b", 0.604, 0.5, 0.6242], ["Ir", "1b", 0.8728, 0.5, 0.4009], ["Bi", "1a", 0.2441, 0, 0.2622], ["Bi", "1a", 0.4926, 0, 0.0118], ["Bi", "1a", 0.7433, 0, 0.7555], ["Bi", "1b", 0.8746, 0.5, 0.1407], ["As", "1a", 0.9938, 0, 0.5134], ["As", "1b", 0.1202, 0.5, 0.8783], ["As", "1b", 0.3651, 0.5, 0.6342], ["As", "1b", 0.6203, 0.5, 0.39]], "relaxed_in": "r²SCAN", "starting_structure": "a calculated one from the Open Quantum Materials Database"}, "values": {"host_band_gap_eV": 1.02, "stable_charges": [1, 0, -1, -2, -3, -4], "further_charges_may_be_stable": true, "transition_levels": [{"charges": "+1/0", "above_valence_band_eV": 0.16, "below_conduction_band_eV": 0.86}, {"charges": "0/-1", "above_valence_band_eV": 0.18, "below_conduction_band_eV": 0.84}, {"charges": "-1/-2", "above_valence_band_eV": 0.24, "below_conduction_band_eV": 0.78}, {"charges": "-2/-3", "above_valence_band_eV": null, "below_conduction_band_eV": null}, {"charges": "-3/-4", "above_valence_band_eV": null, "below_conduction_band_eV": null}]}, "ground_state": {"method": "r²SCAN", "program": "our DFT code", "energy_above_hull_meV_per_atom": 69, "magnetic_order": "none"}, "notes_on_the_results": {"notes": ["Charges from +2 to −4 were calculated, in a supercell of 72 atoms whose images lie 10.5 Å apart. There, at one mean-value k-point, away from Γ, VASP relaxed 20 defect structures with PBEsol, and then, with r²SCAN, the best at each charge that the defect held. A relaxation stops, often at its first step in the second functional, once it is predicted to gain under 4 meV more in the first or 8 meV in the second, and that gain is counted. One that runs out of steps may have up to 50 meV left. The size correction (after Kumagai and Oba) uses a static permittivity of 27. Of three sites it is on the one that is lowest at a charge of 0, by 0.08 and 0.64 eV in PBEsol. Its other charges were started only there, and on another site its levels may differ. Of the eight sites that Ti has, only three were calculated.", "VASP then ran DD-RSH-CAM on seven of the defect's structures and on the perfect cell, with the atoms held. Those are the states that were stable in r²SCAN or might become so, and the hybrid hasn't tested any other charge. The valence-band top is the perfect cell's highest level, moved by r²SCAN's step from its k-point to the true top, and the gap of 1.0 eV is DD-RSH-CAM's by our DFT code. These values leave out spin–orbit coupling, which narrows the ground state's gap by 0.12 eV. DD-RSH-CAM's share of exact exchange falls from 100% at short range to 5% at long range, which is the inverse of the crystal's electronic permittivity, and is half way between at 0.3 Å. Where a band edge is made of d levels whose shell isn't full, DD-RSH-CAM's gap can be far too wide: by 1 to 3 eV in the monoxides from MnO to NiO (Liu et al., 2020, J. Phys.: Condens. Matter 32, 015502). In our tests it is 0.7 eV too wide in TiO₂, whose shell is empty, and in LiCoO₂, whose cobalt has no moment, it is 6.5 eV where HSE06 gives 4.2.", "A carrier is widely spread in the hybrid. In so small a cell its exchange with itself and the size correction then make its level too deep, so that isn't settled. In our tests such acceptors came out 0.15 to 0.35 eV deeper than measured.", "A charge of +2 isn't counted, since its last carriers may belong to the host, and stay near the defect only in so small a cell. But it may be a real state of the defect.", "As the Fermi level rises through the gap, the defect's charge seems to go from +2 to +1, then 0, then −1, then −2, then −3, then −4. (+2/+1) isn't settled, and came out 0.13 eV above the valence-band top and 0.88 eV below the conduction-band bottom. (+1/0) lies 0.16 eV above the valence-band top and 0.86 eV below the conduction-band bottom. (0/−1) lies 0.18 eV above the valence-band top and 0.84 eV below the conduction-band bottom. (−1/−2) lies 0.24 eV above the valence-band top and 0.78 eV below the conduction-band bottom. (−2/−3) isn't settled, and came out 0.27 eV above the valence-band top and 0.74 eV below the conduction-band bottom. (−3/−4) isn't settled, and came out 0.43 eV above the valence-band top and 0.59 eV below the conduction-band bottom.", "Counting from the valence-band top, the study from r²SCAN's energies, in HSE06's gap of 1.2 eV, has (+2/+1) at 0.24 eV; (+1/0) at 0.28 eV; (0/−1) at 0.30 eV; (−1/−2) at 0.37 eV; (−2/−3) at 0.43 eV; (−3/−4) at 0.57 eV. That puts (+2/+1) 1.00 eV, (+1/0) 0.96 eV, (0/−1) 0.94 eV, (−1/−2) 0.87 eV, (−2/−3) 0.81 eV and (−3/−4) 0.68 eV below HSE06's conduction-band bottom. Not all of that study's levels are settled.", "At a charge of 0, its 4 nearest Ir (at first 2.66 Å away) move about 0.1 Å outwards, its nearest As (at first 3.00 Å away) moves about 0.05 Å outwards, and its 5 nearest Bi (at first 3.07 to 3.19 Å away) move by up to 0.2 Å inwards. At a charge of −1, with one unpaired electron and 66% of the atoms' spin on one Ir and six Ti, its 4 nearest Ir (at first 2.66 Å away) move about 0.15 Å outwards, its nearest As (at first 3.00 Å away) moves by under 0.05 Å on average, and its 5 nearest Bi (at first 3.07 to 3.19 Å away) move by up to 0.2 Å inwards. At a charge of +1, with one unpaired electron, its 4 nearest Ir (at first 2.66 Å away) move by under 0.05 Å on average, its nearest As (at first 3.00 Å away) moves about 0.1 Å outwards, and its 5 nearest Bi (at first 3.07 to 3.19 Å away) move about 0.05 Å inwards. At a charge of −2, its 4 nearest Ir (at first 2.66 Å away) move about 0.2 Å outwards, its nearest As (at first 3.00 Å away) moves by under 0.05 Å on average, and its 5 nearest Bi (at first 3.07 to 3.19 Å away) move about 0.15 Å inwards. At a charge of +2, its 4 nearest Ir (at first 2.66 Å away) move by under 0.05 Å on average, its nearest As (at first 3.00 Å away) moves about 0.1 Å outwards, and its 5 nearest Bi (at first 3.07 to 3.19 Å away) move by under 0.05 Å on average.", "At a charge of −3 a carrier has a wide orbital, which in so small a cell gains up to 0.09 eV too much by exchange with itself, so it may be bound that much less.", "This method has missed carriers that trap themselves on low-spin Co in its oxides, so it may miss one on Ir here, and a level near a band edge may in truth be deeper. That near the valence-band top, and at so high a charge, (+2/+1) may not lie in the gap at all, given the error of the correction for the cell's size.", "In r²SCAN another spin lay about as low at a charge of 0, −1 and −2. The hybrid wasn't run with that spin, so such a charge may be more stable than it seems here.", "The charges 0 and −1 are stable by 0.03 eV at most, which is within this method's error, so they may not all be stable.", "The remaining notes are on the crystal's structure and ground state.", "The ground state's band edges weren't searched for again with spin–orbit coupling, so its gap with that may be too wide.", "Spin–orbit coupling narrows the gap in r²SCAN little, if at all. In our tests on such compounds of Pb, Bi or Po, that gap was typically 20 to 30% narrower than HSE06's, which may itself be too wide."], "on_the_method": {"known_error": "This sort of defect wasn't checked systematically, but donors' levels deeper than 0.1 eV were 0.4 eV from measured ones on average, and anion vacancies' 0.2 eV."}}, "run_times": {"this_property": ["Our DFT code, r²SCAN DFPT permittivity and Born charges with their ground state (24 atoms, 63 k-points, 250-point k-mesh for the density and further k-points of its own for the field's response): 6.8 min on 16 vCPUs (AMD EPYC).", "Our DFT code, RPA@r²SCAN dielectric matrix at one q-point with its ground state (24 atoms, 2 k-points, 1,885 empty bands, 150 eV screening cutoff): 2.1 min on 16 vCPUs (Intel Xeon).", "Our DFT code, DD-RSH-CAM single point (24 atoms, 48 k-points): 16 min on 32 vCPUs (AMD EPYC).", "Our DFT code, DD-RSH-CAM's screened stand-in single point with band energies (24 atoms, 48 k-points, bands at 1 k-point): 12 min on 32 vCPUs (AMD EPYC).", "Our DFT code, r²SCAN single point (24 atoms, 24 k-points): 58 s on 4 vCPUs (Intel Xeon).", "Our DFT code, HSE06 single point with band energies (24 atoms, 48 k-points, bands at 1 k-point): 7.2 min on 32 vCPUs (Intel Xeon).", "Our DFT code, r²SCAN single point with band energies (24 atoms, 48 k-points, bands at 4 k-points): 12 s on 16 vCPUs (AMD EPYC).", "Our DFT code, r²SCAN DFPT Γ-point phonons, permittivity and Born charges with their ground state (24 atoms, 63 k-points, 250-point k-mesh for the density and further k-points of its own for the field's response): 12 min on 16 vCPUs (AMD EPYC).", "pydefect, finite-size charge corrections, 29 runs: 2 to 4 s each on 4 vCPUs, summing to 74 s.", "Its runs, timed or not, include those on the perfect crystal, and the semilocal search for the defect's structures."]}}